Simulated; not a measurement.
{"formula": "Ba7In10", "space_group": "R-3m", "property": "electric field gradients and quadrupole couplings", "method": {"name": "r²SCAN", "program": "dft", "known_error": "These runs use the DFT code's usual PAW data, as the ground state did."}, "notes": ["The gradients are for atoms at rest. Vzz is the tensor's principal value of largest size. A coupling is the size of eQVzz/h, for the isotope's tabulated quadrupole moment Q (Stone, IAEA, INDC(NDS)-0833, 2021). A site's number counts its element's sites in the structure's order.", "Spin–orbit coupling is left out, which can move the gradients at and beside In. In our tests it moved some heavy elements' by next to nothing, and Bi's in Bi₂Se₃ by over half."], "caution": "Some of these results are doubtful; see the notes after them.", "values": {"sites": {"Ba1": {"Vzz_1e21_V_per_m2": -1.06, "asymmetry": 0.0, "isotope": "137Ba", "quadrupole_coupling_size_MHz": 6.06, "highest_NQR_line_MHz": 3.03}, "Ba2": {"Vzz_1e21_V_per_m2": -11.2, "asymmetry": 0.0, "isotope": "137Ba", "quadrupole_coupling_size_MHz": 63.8, "highest_NQR_line_MHz": 31.9}, "Ba3": {"Vzz_1e21_V_per_m2": 2.34, "asymmetry": 0.0, "isotope": "137Ba", "quadrupole_coupling_size_MHz": 13.3, "highest_NQR_line_MHz": 6.67}, "Ba4": {"Vzz_1e21_V_per_m2": 4.24, "asymmetry": 0.0, "isotope": "137Ba", "quadrupole_coupling_size_MHz": 24.2, "highest_NQR_line_MHz": 12.1}, "In1": {"Vzz_1e21_V_per_m2": 0.12, "asymmetry": 0.0, "Vzz_axis": "along c", "isotope": "115In", "quadrupole_coupling_size_MHz": 2.2, "highest_NQR_line_MHz": 0.367}, "In2": {"Vzz_1e21_V_per_m2": -2.91, "asymmetry": 0.0, "Vzz_axis": "along c", "isotope": "115In", "quadrupole_coupling_size_MHz": 54.3, "highest_NQR_line_MHz": 9.05}, "In3": {"Vzz_1e21_V_per_m2": 7.0, "asymmetry": 0.58, "Vzz_axis": "at 61° to its shortest bond (to In)", "isotope": "115In", "quadrupole_coupling_size_MHz": 131, "highest_NQR_line_MHz": 21.2}}}, "structure": {"cell": {"a": 6.403, "c": 50.959}, "sites": [["Ba", "3a", 0, 0, 0], ["Ba", "6c", 0, 0, 0.1398], ["Ba", "6c", 0, 0, 0.372], ["Ba", "6c", 0, 0, 0.448], ["In", "6c", 0, 0, 0.2107], ["In", "6c", 0, 0, 0.3031], ["In", "18h", 0.1595, 0.8405, 0.9242]], "relaxed_in": "r²SCAN", "starting_structure": "a guess, made by putting other elements into another crystal's structure, and relaxing or resizing it with learned potentials"}, "ground_state": {"method": "r²SCAN", "program": "dft", "energy_above_hull_meV_per_atom": 38, "magnetic_order": "ferromagnetic", "kind_of_order_is_decided_in_this_method": false}, "notes_on_the_results": {"notes": ["At In1, a coarser mesh of k-points changes the gradient by 27%.", "By Löwdin's projections in the DFT code, In1's p orbital along the axis of Vzz holds 0.76 electrons, and the two across it 0.75 each on average; In2's p orbital along the axis of Vzz holds 0.75 electrons, and the two across it 0.72 each on average; In3's p orbital along the axis of Vzz holds 0.60 electrons, and the two across it 0.73 each on average. These counts move charge from anions to cations, so they compare only between sites with like neighbours, and to about 0.03 electron. In our tests an imbalance of under 0.2 electron followed the gradient poorly.", "At Ba1, Ba2, Ba3 and Ba4, a coarser mesh of k-points may change the gradient by up to a quarter, or by 0.04 × 10²¹ V/m² where it is small.", "The remaining notes are on the crystal's structure and ground state.", "DFT often gives a metal weak moments that the real one lacks, so this one's may not be real."]}, "run_times": {"this_property": ["r²SCAN single point with electric field gradients (17 atoms, 432 k-points, spin-polarised): 69 s on 16 vCPUs (Intel Xeon).", "r²SCAN single point with electric field gradients on a coarser k-mesh as a check (17 atoms, 169 k-points, spin-polarised): 1.7 min on 4 vCPUs (Intel Xeon).", "r²SCAN single point, 2 runs (17 atoms, 169 k-points, spin-polarised): 81 to 82 s each on 16 vCPUs (AMD EPYC).", "Together these used 69 vCPU-minutes."]}}